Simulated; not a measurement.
{"formula": "LiYb2Pt2", "space_group": "Immm", "property": "Bader charges", "method": {"name": "r²SCAN, with Bader's analysis of the density", "program": "our DFT code", "known_error": "In our tests on over 100 crystals, our DFT code's and VASP's mean charges of an element differed by 0.01 e in the median, and by about 0.3 e at most, in perchlorates, where our DFT code's match a calculation with all the electrons."}, "notes": ["A Bader charge is not an oxidation state: in a salt it's usually smaller, and in an alloy it also counts how the atoms share the space.", "Our own script averages the atoms' charges, and gives any maximum of the density on a bond between two like atoms of a non-metal or metalloid to those atoms.", "Electrons between the atoms, as in an electride, count as an atom's unless the density has a maximum there.", "The values leave out spin–orbit coupling.", "The remaining notes are on the crystal's structure and ground state.", "r²SCAN binds trivalent Yb too weakly, by about 0.6 eV for each Yb atom beyond its usual error, and divalent YbCl₂ by 0.4, in our tests against measurement. It also puts Yb's filled 4f levels too high, which narrows the gap of a compound of divalent Yb or closes it."], "caution": "The crystal's structure or ground state is in some doubt; see the notes after the results.", "values": {"mean_charges_e": {"Li": 0.85, "Yb": 1.35, "Pt": -1.78}, "mean_basin_volumes_Å3": {"Li": 3.3, "Yb": 17.2, "Pt": 31.4}}, "structure": {"cell": {"a": 4.174, "b": 5.729, "c": 8.409}, "sites": [["Li", "2a", 0, 0, 0], ["Yb", "4j", 0.5, 0, 0.3012], ["Pt", "4h", 0, 0.2393, 0.5]], "relaxed_in": "r²SCAN", "starting_structure": "a guess, made by putting other elements into another crystal's structure, and relaxing or resizing it with learned potentials"}, "ground_state": {"method": "r²SCAN", "program": "our DFT code", "energy_above_hull_meV_per_atom": 0, "magnetic_order": "antiferromagnetic", "kind_of_order_is_decided_in_this_method": false}, "notes_on_the_results": {"notes": ["The remaining notes are on the crystal's structure and ground state.", "The magnetic order is undecided, since the lowest states are too close to rank with confidence. DFT often gives a metal weak moments that the real one lacks, so this one's may not be real.", "Spin–orbit coupling takes the ground state's density of states at the Fermi level from 1.72 to 4.16 per eV per atom. So large a change may come from a sharp peak, and is then unreliable.", "Spin–orbit coupling takes the ground state's largest spin moment from 0.29 to 0.18 μB."]}, "run_times": {"this_property": ["Our DFT code, r²SCAN single point with Bader charges, with its SCF unconverged (10 atoms, 576 k-points, spin-polarised): 5.9 min on 16 vCPUs (Intel Xeon).", "Our DFT code, r²SCAN single point with Bader charges (10 atoms, 576 k-points, spin-polarised): 20 min on 32 vCPUs (Intel Xeon).", "Together these used 12 vCPU-hours."]}}